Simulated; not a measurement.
{"formula": "NaYCdF6", "space_group": "P3", "property": "orbital make-up of the electronic states", "method": {"name": "r²SCAN, with Löwdin's projections of the states", "program": "our DFT code", "known_error": "In our tests on 61 crystals, our DFT code and VASP agreed within 0.05 eV on a centre and 1 point on a share nine times in ten, but another choice of orbitals often changes a share by 10 to 60% of itself, and typically moves a centre by 0.1 eV, or by 0.3 for an early metal's d and 0.7 for a metal's p."}, "notes": ["Our DFT code projects the states on free atoms' orbitals, made orthogonal by Löwdin's method, and our own script averages over energy, so counts and shares are approximate.", "A shell's centre is the mean energy of the middle 80% of its filled states, over all its element's atoms, and its marks are the means around their 10% and 90% points. Its count includes its share of the bonds, so a formally empty shell has one too.", "What a shell has below the lowest energy that is counted, as in the 2s bands of N, O and F, is left out, so its count can be short.", "In our tests against measurement (in arXiv:1505.05245 and arXiv:2007.11150), r²SCAN put the d states of Zn and Cd 1.6 to 3.2 eV too high.", "Energies are from the valence-band top, and states are counted down to −12 eV, or −17 for Cd 4d. A shell may have gaps between its marks, so its centre is a mean and needn't be a level. Weight in a distant band can pull a mark far out, and the centre too.", "The shares of the highest filled and the lowest empty state are means over any states that are degenerate with them. Those within 0.3 eV can differ, since a flatter band nearby can outweigh that state.", "The d shell of Y is wide enough to take in part of the neighbours' states, so its weight in the filled states can be too high.", "The remaining notes are on the crystal's structure and ground state.", "The gap of a halide in r²SCAN is typically 25 to 35% too narrow, by our tests."], "caution": "Some of these results are doubtful; see the notes after them.", "structure": {"cell": {"a": 5.941, "c": 3.527}, "sites": [["Na", "1a", 0, 0, 0], ["Y", "1b", "1/3", "2/3", 0.3118], ["Cd", "1c", "2/3", "1/3", 0.8008], ["F", "3d", 0.091, 0.4008, 0.8094], ["F", "3d", 0.3802, 0.3075, 0.3049]], "relaxed_in": "r²SCAN", "starting_structure": "a calculated one, made by putting other elements into a structure from the Materials Project or the Crystallography Open Database and relaxing it with the learned potential PET-OMat"}, "values": {"filled_shells": {"Y 4d": {"electrons_per_atom": 0.9, "centre_eV": -2.18, "lower_mark_eV": -3.6, "upper_mark_eV": -0.9}, "Cd 4d": {"electrons_per_atom": 10.0, "centre_eV": -4.37, "lower_mark_eV": -4.7, "upper_mark_eV": -2.0}, "F 2p": {"electrons_per_atom": 5.7, "centre_eV": -1.34, "lower_mark_eV": -3.1, "upper_mark_eV": -0.2}}, "shares_within_0.3_eV_of_the_valence_band_top_percent": {"F 2p": 94, "Cd 4d": 5, "the rest": 1}, "shares_within_0.3_eV_of_the_conduction_band_bottom_percent": {"F 2p": 9, "the rest": 91}, "shares_of_the_highest_filled_state_percent": {"F 2p": 92, "Cd 4d": 7}, "shares_of_the_lowest_empty_state_percent": {"F 2p": 7, "the rest": 93}}, "ground_state": {"method": "r²SCAN", "program": "our DFT code", "energy_above_hull_meV_per_atom": 0, "magnetic_order": "none"}, "notes_on_the_results": {"notes": ["The rest of the states lies in shells that aren't named, such as most elements' outer s, or in no orbital, as between the atoms. At the conduction-band bottom it is so large that the named shells are a poor description. Most metals' empty p shells aren't projected on, so their neighbours' counts and shares take in part of that weight."]}, "run_times": {"this_property": ["Our DFT code, r²SCAN single point with density of states (9 atoms, 175 k-points, 1,936-point k-mesh for the density of states): 10 s on 16 vCPUs (AMD EPYC)."]}}